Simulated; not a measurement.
{"material": "NiB on Cd₂SeTe(001)", "family": "metallic compounds on III–V and II–VI semiconductors", "design": {"semiconductor": "Cd2SeTe", "face": "(001)", "contact": "NiB"}, "name": "NiB on Cd₂SeTe(001)", "semiconductor": "Cd2SeTe", "semiconductor_face": "(001)", "contact": "NiB", "contact_structure": "relaxed from COD 9008947", "contact_space_group": "Cmcm", "spin": "none, so any magnetic order is left out", "terminating_element": null, "segregated_element": null, "method": "Periodic cells of alternating semiconductor and contact, each with two interfaces and its own orientation of the contact, which takes the strain. The learned potential PET-MAD chose each cell's endings and arrangement. Our DFT code then relaxed all but the semiconductor's middle in r²SCAN (PAW, 480 eV). A barrier joins r²SCAN's Fermi level to the bulk's HSE06 band edges through the electrostatic potential in that middle, with spin–orbit coupling in the valence edge. It and the interface energy are means of the cell's two interfaces. The interface energy is against the bulk semiconductor and the strained contact, whose strain energy is the learned potential's, at the chemical potentials given, which are in the middle of any range that is left free, and against the pure element for any added atoms. That with no reservoir has each cell at the potentials that favour it least, of those that the two crystals allow with the difference between the two mixed elements held as given. A relaxation has settled once its forces are under 0.12 eV/Å and the next step promises under 0.03 eV, or once they are under 0.35 eV/Å and two steps have gained under 0.03 eV.", "check_against_measurements": {"summary": "This method failed its comparison with measurements on such contacts. Against 47 published barriers of cleanly laid contacts on III–V crystals, nearly all pure metals and two on an antimony-covered face, it was 0.30 eV off (root mean square), and 0.19 eV too low on average. The difference between two contacts on one crystal was 0.22 eV off, which is worse than the 0.17 eV of predicting none, though the difference between two semiconductors under one metal did beat that. These compounds, the ordered alloys and interface energies are unchecked. So these values are this method's, and aren't known to be a real contact's.", "properties": {}}, "notes": ["with one cell, the barrier is that of the arrangement found, and another search could give a different one", "every interface is clean and at 0 K; the search lets the outer 3 to 4 Å of each crystal mix, which for a reactive metal can take up most or all of the contact, as that may be only 11 Å thick", "the search is short and can miss the lowest arrangement, and the barriers have no image lowering or band bending", "the k-mesh is shifted to leave out the zone's centre, so states at a band's very edge aren't sampled; a negative barrier means that the Fermi level lies in the band, and its size is rough", "VASP supplied the band edges' small steps from the k-mesh to the true extrema, and the spin–orbit shift", "the two mixed elements' chemical potentials differ as the energies of formation of CdSe and CdTe do, or as nearly as the contact allows", "Cd₂SeTe is an ordered crystal, which stands for the alloy with equal parts", "a parent compound's calculated gap is 0.2 to 0.4 eV too narrow, so this crystal's is probably narrower than the real alloy's", "the comparison with measurements above has no II–VI crystal; in a separate one, electron barriers on ZnS, ZnTe and CdTe were nearly 0.4 eV too low"], "caution": "Some of these results are doubtful; see the notes after them.", "electron_barrier_eV": 0.08, "hole_barrier_eV": 1.02, "hse06_band_gap_eV": 1.1, "interface_energy_J_per_m2": 1.02, "interface_energy_with_no_reservoir_J_per_m2": 1.53, "values_are": "means over the cells", "cells_without_a_result": 0, "barrier_standard_error_eV": 0.23, "barrier_standard_error_is": "from the difference between a cell's two interfaces", "chemical_potentials_against_the_elements_eV": {"Cd": -0.55, "Se": -0.95, "Te": -0.55, "Ni": -0.25, "B": -0.25}, "cells": [{"contact_face": "(021)", "contact_strains_percent": [2.8, -4.3], "area_angstrom2": 40.5, "formula": "B30Cd18Ni36Se10Te10", "electron_barrier_eV": 0.08, "hole_barrier_eV": 1.02, "interface_energy_J_per_m2": 1.02, "rough_electron_barriers_at_the_semiconductors_upper_and_lower_faces_from_the_field_in_its_middle_eV": [0.31, -0.15], "k_mesh": [4, 4, 1], "largest_force_eV_per_angstrom": 0.046, "relaxation_settled": true, "thickest_mixed_layer_angstrom": 0.0, "contact_atoms": 66, "contact_atoms_over_3.6_angstrom_from_the_semiconductors": 45, "structure_from_the_learned_potential": {"lattice_angstrom": [[4.5, 4.501, 0.0], [-4.5, 4.501, 0.0], [0.636, -3.083, 43.028]], "species": ["Ni", "Ni", "Ni", "Ni", "Ni", "Ni", "B", "B", "B", "B", "B", "B", "Ni", "Ni", "Ni", "Ni", "Ni", "Ni", "Se", "Se", "Cd", "Cd", "Te", "Te", "Cd", "Cd", "Se", "Se", "Cd", "Cd", "Te", "Te", "Cd", "Cd", "Se", "Se", "Cd", "Cd", "Te", "Te", "Cd", "Cd", "Se", "Se", "Cd", "Cd", "Te", "Te", "Cd", "Cd", "Se", "Se", "Cd", "Te", "Cd", "Te", "Ni", "Ni", "Ni", "Ni", "Ni", "Ni", "B", "B", "B", "B", "B", "B", "Ni", "Ni", "Ni", "Ni", "Ni", "Ni", "B", "B", "B", "B", "B", "B", "Ni", "Ni", "Ni", "Ni", "Ni", "Ni", "B", "B", "B", "B", "B", "B", "Ni", "Ni", "Ni", "Ni", "Ni", "Ni", "B", "B", "B", "B", "B", "B"], "cartesian_positions_angstrom": [[-0.762, 1.862, -18.058], [0.759, 6.363, -18.057], [-2.252, 6.369, -18.023], [-2.252, 3.888, -17.936], [3.777, 3.874, -17.884], [0.719, 3.874, -17.881], [2.25, 5.146, -17.088], [-0.73, 5.171, -17.034], [-3.773, 5.173, -17.034], [-2.25, 2.341, -16.508], [-0.717, 6.84, -16.36], [0.717, 2.341, -16.357], [2.253, 3.512, -15.897], [0.785, 8.027, -15.86], [-0.785, 3.528, -15.857], [-2.251, 5.597, -15.709], [0.781, 5.562, -15.715], [-0.782, 1.064, -15.714], [-2.255, 4.049, -14.008], [2.253, 4.846, -13.917], [-2.25, 6.723, -13.177], [2.251, 6.716, -11.974], [-0.278, 6.755, -10.983], [0.278, 2.253, -10.98], [-0.002, 4.506, -9.273], [-0.001, 0.004, -9.271], [2.248, 4.516, -7.81], [-2.252, 4.486, -7.81], [-2.25, 6.751, -6.324], [2.25, 6.751, -6.324], [0.0, 6.751, -4.631], [0.0, 2.25, -4.631], [0.0, 0.0, -2.94], [0.0, 4.501, -2.94], [2.25, 4.501, -1.47], [-2.25, 4.501, -1.47], [-2.25, 6.751, 0.0], [2.25, 6.751, 0.0], [0.0, 6.751, 1.693], [0.0, 2.25, 1.693], [0.0, 0.0, 3.384], [0.0, 4.501, 3.384], [2.25, 4.501, 4.854], [-2.25, 4.501, 4.854], [-2.25, 6.751, 6.324], [2.25, 6.751, 6.324], [0.008, 6.693, 8.027], [-0.008, 2.256, 8.011], [-4.458, 4.481, 9.65], [-0.097, 4.45, 9.769], [2.304, 4.37, 11.204], [-2.319, 4.749, 11.197], [2.072, 6.846, 11.946], [-0.12, 6.02, 13.819], [2.76, 3.94, 13.845], [-0.11, 2.243, 13.909], [1.361, 5.271, 15.852], [-0.134, 0.731, 15.85], [-1.614, 5.256, 15.864], [-1.581, 2.81, 15.997], [1.344, 2.812, 16.0], [-0.128, 7.31, 16.025], [-3.103, 3.982, 16.493], [2.844, 3.993, 16.544], [-0.128, 3.992, 16.621], [-3.113, 5.658, 17.168], [2.864, 5.672, 17.185], [-0.131, 5.682, 17.208], [1.403, 6.956, 18.024], [-1.648, 6.955, 18.029], [-0.119, 2.447, 18.074], [4.382, 4.459, 18.156], [1.363, 4.471, 18.196], [-1.616, 4.469, 18.204], [2.884, 5.75, 18.984], [-3.126, 5.747, 18.978], [-0.123, 5.768, 18.995], [-1.62, 2.924, 19.536], [1.377, 2.922, 19.536], [-0.121, 7.435, 19.522], [2.882, 4.219, 20.319], [-3.125, 4.219, 20.322], [-0.121, 4.222, 20.335], [-1.622, 6.243, 20.514], [1.38, 6.244, 20.511], [-0.12, 1.741, 20.524], [-1.622, 3.043, 21.315], [1.382, 3.041, 21.316], [-0.119, 7.541, 21.311], [-1.62, 4.706, 21.855], [1.38, 4.706, 21.85], [-0.117, 0.203, 21.851], [2.881, 6.008, 22.645], [1.381, 1.505, 22.657], [-0.117, 6.006, 22.654], [2.882, 3.527, 22.833], [-3.116, 3.53, 22.847], [-0.119, 3.53, 22.849], [-1.617, 4.81, 23.644], [1.385, 4.826, 23.629], [-0.119, 0.325, 23.63], [-1.616, 6.476, 24.164], [1.388, 6.501, 24.187], [-0.121, 2.0, 24.187]]}, "structure_relaxed_in_r2scan": {"lattice_angstrom": [[4.5, 4.501, 0.0], [-4.5, 4.501, 0.0], [0.633, -3.124, 43.012]], "species": ["Ni", "Ni", "Ni", "Ni", "Ni", "Ni", "B", "B", "B", "B", "B", "B", "Ni", "Ni", "Ni", "Ni", "Ni", "Ni", "Se", "Se", "Cd", "Cd", "Te", "Te", "Cd", "Cd", "Se", "Se", "Cd", "Cd", "Te", "Te", "Cd", "Cd", "Se", "Se", "Cd", "Cd", "Te", "Te", "Cd", "Cd", "Se", "Se", "Cd", "Cd", "Te", "Te", "Cd", "Cd", "Se", "Se", "Cd", "Te", "Cd", "Te", "Ni", "Ni", "Ni", "Ni", "Ni", "Ni", "B", "B", "B", "B", "B", "B", "Ni", "Ni", "Ni", "Ni", "Ni", "Ni", "B", "B", "B", "B", "B", "B", "Ni", "Ni", "Ni", "Ni", "Ni", "Ni", "B", "B", "B", "B", "B", "B", "Ni", "Ni", "Ni", "Ni", "Ni", "Ni", "B", "B", "B", "B", "B", "B"], "cartesian_positions_angstrom": [[-0.77, 1.879, -18.056], [0.766, 6.381, -18.053], [-2.252, 6.395, -18.012], [-2.255, 3.891, -17.927], [3.77, 3.88, -17.857], [0.725, 3.878, -17.849], [2.245, 5.127, -17.048], [-0.73, 5.163, -17.034], [-3.773, 5.164, -17.036], [-2.252, 2.366, -16.501], [-0.727, 6.835, -16.346], [0.725, 2.333, -16.342], [2.25, 3.501, -15.869], [0.763, 8.018, -15.857], [-0.766, 3.517, -15.854], [-2.25, 5.578, -15.688], [0.776, 5.568, -15.695], [-0.784, 1.068, -15.703], [-2.255, 3.991, -14.027], [2.252, 4.886, -13.905], [-2.25, 6.738, -13.269], [2.254, 6.723, -11.921], [-0.294, 6.752, -10.98], [0.3, 2.251, -10.976], [0.001, 4.504, -9.273], [-0.001, 0.002, -9.273], [2.25, 4.522, -7.8], [-2.25, 4.478, -7.801], [-2.25, 6.751, -6.324], [2.25, 6.751, -6.324], [0.0, 6.751, -4.631], [0.0, 2.25, -4.631], [0.0, 0.0, -2.94], [0.0, 4.501, -2.94], [2.25, 4.501, -1.47], [-2.25, 4.501, -1.47], [-2.25, 6.751, 0.0], [2.25, 6.751, 0.0], [0.0, 6.751, 1.693], [0.0, 2.25, 1.693], [0.0, 0.0, 3.384], [0.0, 4.501, 3.384], [2.25, 4.501, 4.854], [-2.25, 4.501, 4.854], [-2.25, 6.751, 6.324], [2.25, 6.751, 6.324], [0.009, 6.704, 8.023], [-0.007, 2.272, 8.009], [-4.453, 4.491, 9.668], [-0.096, 4.464, 9.793], [2.309, 4.424, 11.214], [-2.318, 4.8, 11.197], [2.078, 6.907, 12.009], [-0.096, 6.037, 13.813], [2.764, 3.968, 13.875], [-0.077, 2.28, 13.912], [1.367, 5.296, 15.852], [-0.143, 0.754, 15.828], [-1.616, 5.272, 15.851], [-1.583, 2.834, 15.99], [1.351, 2.828, 16.006], [-0.14, 7.327, 16.017], [-3.11, 3.989, 16.462], [2.844, 4.008, 16.539], [-0.132, 3.984, 16.627], [-3.119, 5.668, 17.163], [2.876, 5.693, 17.187], [-0.136, 5.699, 17.178], [1.397, 6.955, 17.988], [-1.644, 6.952, 18.001], [-0.12, 2.449, 18.074], [4.387, 4.436, 18.14], [1.361, 4.457, 18.196], [-1.62, 4.452, 18.199], [2.88, 5.752, 18.966], [-3.128, 5.753, 18.963], [-0.121, 5.77, 18.97], [-1.621, 2.906, 19.532], [1.377, 2.9, 19.54], [-0.119, 7.421, 19.521], [2.884, 4.224, 20.3], [-3.124, 4.223, 20.305], [-0.122, 4.225, 20.315], [-1.614, 6.223, 20.516], [1.377, 6.225, 20.514], [-0.124, 1.722, 20.539], [-1.626, 3.043, 21.3], [1.384, 3.038, 21.299], [-0.122, 7.54, 21.293], [-1.619, 4.685, 21.863], [1.378, 4.682, 21.856], [-0.118, 0.178, 21.857], [2.88, 6.004, 22.619], [1.385, 1.497, 22.64], [-0.122, 5.999, 22.639], [2.88, 3.495, 22.836], [-3.121, 3.502, 22.851], [-0.119, 3.5, 22.852], [-1.618, 4.797, 23.634], [1.386, 4.818, 23.617], [-0.126, 0.318, 23.622], [-1.624, 6.445, 24.177], [1.387, 6.468, 24.19], [-0.124, 1.965, 24.192]]}}], "notes_on_the_results": {"notes": ["in cell 1 the two interfaces together are rich in the semiconductor's anions, as the search could choose among a face's endings and add atoms; a real contact with fewer to draw on could have another barrier", "at electron barriers under 0.14 eV the Fermi level is inside r²SCAN's own conduction band, whose electrons may hold the barrier up", "the search could add or remove atoms at the chemical potentials given, as if from a reservoir, and the interface energy includes what that gained; had the two crystals been their only source, with pure elements left over or the alloy's proportions shifted, the same cells would give 1.53 J/m², or less if those elements reacted in turn", "along (001) this ordered alloy is a stack of pure planes, and the search tried only three of each face's four endings, so which parent compound's layer meets the contact, and a surplus of up to a plane, may come from that limit or from only a slight preference"]}, "run_times": ["structure search with the learned potential PET-MAD, 4 runs (104 to 205 atoms): 585 to 1,455 s each on 16 vCPUs (AMD EPYC).", "r²SCAN relaxation in our DFT code (104 atoms): 107 s on 16 vCPUs (AMD EPYC).", "r²SCAN single point in our DFT code (104 atoms): 313 s on 16 vCPUs (AMD EPYC)."]}